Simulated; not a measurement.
{"formula": "Mg8Rh2Ag", "space_group": "C2/m", "property": "electric field gradients and quadrupole couplings", "method": {"name": "r²SCAN", "program": "dft", "known_error": "In our tests on 74 crystals, 83 quadrupole couplings of various elements lay typically 10% from the measured ones, and within 25% four times in five, though small ones can be far off."}, "notes": ["The gradients are for atoms at rest. Vzz is the tensor's principal value of largest size. A coupling is the size of eQVzz/h, for the isotope's tabulated quadrupole moment Q (Stone, IAEA, INDC(NDS)-0833, 2021). A site's number counts its element's sites in the structure's order."], "caution": "Some of these results are doubtful; see the notes after them.", "values": {"sites": {"Mg1": {"Vzz_1e21_V_per_m2": -0.94, "asymmetry": 0.9, "Vzz_axis": "along b", "isotope": "25Mg", "quadrupole_coupling_size_MHz": 4.5, "highest_NQR_line_MHz": 1.21}, "Mg2": {"Vzz_1e21_V_per_m2": -0.9, "asymmetry": 0.42, "Vzz_axis": "towards a neighbouring Mg", "isotope": "25Mg", "quadrupole_coupling_size_MHz": 4.34, "highest_NQR_line_MHz": 1.26}, "Mg3": {"Vzz_1e21_V_per_m2": -0.52, "asymmetry": 0.88, "Vzz_axis": "along b", "isotope": "25Mg", "quadrupole_coupling_size_MHz": 2.5, "highest_NQR_line_MHz": 0.675}, "Mg4": {"Vzz_1e21_V_per_m2": -1.39, "asymmetry": 0.35, "Vzz_axis": "along its bonds to Mg and Rh", "isotope": "25Mg", "quadrupole_coupling_size_MHz": 6.67, "highest_NQR_line_MHz": 1.95}, "Rh": {"Vzz_1e21_V_per_m2": -1.07, "asymmetry": 0.2}, "Ag": {"Vzz_1e21_V_per_m2": -3.53, "asymmetry": 0.76}}}, "structure": {"cell": {"a": 14.288, "b": 4.452, "c": 6.879, "beta": 113.59}, "sites": [["Mg", "4i", 0.1182, 0, 0.4611], ["Mg", "4i", 0.1798, 0, 0.9228], ["Mg", "4i", 0.3406, 0, 0.7715], ["Mg", "4i", 0.458, 0, 0.2684], ["Rh", "4i", 0.2864, 0, 0.3456], ["Ag", "2a", 0, 0, 0]], "relaxed_in": "r²SCAN", "starting_structure": "a calculated one from the Alexandria database"}, "ground_state": {"method": "r²SCAN", "program": "dft", "energy_above_hull_meV_per_atom": 18, "magnetic_order": "none"}, "notes_on_the_results": {"notes": ["At Rh and Ag, a coarser mesh of k-points may change the gradient by up to a quarter, or by 0.04 × 10²¹ V/m² where it is small.", "Where the asymmetry is near 1, Vzz's sign and axis say little."]}, "run_times": {"this_property": ["r²SCAN single point with electric field gradients, 2 runs (11 atoms): 9 s (480 k-points) and 17 s (1,024 k-points) on 16 vCPUs (AMD EPYC)."]}}